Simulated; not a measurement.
{"formula": "SnSe", "space_group": "Pnma", "property": "the electronic and static permittivities, Born charges and optical vibrations at Γ", "method": {"name": "a repeat of the dielectric response, starting from the crystal as relaxed in r²SCAN+rVV10", "program": "VASP 6.6.1", "run_in": "r²SCAN+rVV10", "the_first_calculation_was_run_in": "r²SCAN+rVV10", "as_run": ["VASP calculated the response to a field from finite fields, and the vibrations at Γ from displacements in r²SCAN+rVV10, for the crystal as our DFT code relaxed it."], "by_quantity": ["birefringence: r²SCAN+rVV10, of the electrons alone, at long wavelengths; in size", "refractive index: r²SCAN+rVV10, of the electrons alone, at long wavelengths"], "the_first_calculation_in_general": "Perturbation theory gives the electronic permittivity and, except in most magnets, the Born charges. Where it can't take the ground state's functional, another stands in. Harmonic vibrations give the ions' part. Against measurements, r²SCAN's electronic permittivity was typically 5% off (HSE06's 2%), at worst 31% high or 66% low, and the top frequency 3%. Across 120 crystals, r²SCAN's static permittivity was typically 4% off below 20, and 21% above. Our DFT code gives the electrons' response and force constants. A repeat uses VASP. Our own scripts take slopes where runs give only forces or Berry phases, impose symmetry and sum rules, find the modes, and apply Gonze and Lee's formulas.", "caveats": ["VASP's response to a field is on a fixed k-mesh, and unlike our DFT code's has no test of its own error."]}, "notes": ["VASP calculated the response to a field from finite fields, and the vibrations at Γ from displacements in r²SCAN+rVV10, for the crystal as our DFT code relaxed it.", "VASP's response to a field is on a fixed k-mesh, and unlike our DFT code's has no test of its own error. We set its finite fields up to 2.5 times as strong as those from which VASP warns of tunnelling."], "values": {"electronic_permittivity": 15.08, "static_permittivity": 30.4, "refractive_index": 3.883, "birefringence": 0.253, "lowest_optical_vibration_at_Γ_in_cm⁻¹": 35, "highest_vibration_at_Γ_without_the_longitudinal_shift_in_cm⁻¹": 193, "highest_vibration_at_Γ_with_the_longitudinal_shift_in_cm⁻¹": 193}, "structure": {"cell": {"a": 11.528, "b": 4.121, "c": 4.576}, "sites": [["Sn", "4c", 0.1179, 0.25, 0.1161], ["Se", "4c", 0.3536, 0.25, 0.0145]], "relaxed_in": "r²SCAN+rVV10", "starting_structure": "a calculated one from the Materials Project"}, "notes_on_the_results": {"notes": ["Electronic permittivity ε∞, with the ions held: 14.52 along a, 16.35 along b and 14.36 along c, with a mean of 15.08. Well below the gap and above the vibrations, the mean gives a refractive index of 3.883, and the birefringence is 0.253. Light that passes straight through the layers has indices of 3.790 and 4.043, which differ by 0.253.", "Born charges in e, as means over directions: Sn +3.54 (principal values +3.01, +3.75 and +3.86), Se −3.54 (principal values −4.09, −3.86 and −2.68).", "Static permittivity, with the ions free and the cell held: 28.3 along a, 36.9 along b and 26.2 along c, with a mean of 30.4. For a field straight across the layers it is 28.3. Of the 15.4 that the ions add to the mean, 6.84 comes from the vibration at 118 cm⁻¹ (kinetic energy 60% Se and 40% Sn), 3.99 from that at 136 cm⁻¹ (61% Se and 39% Sn) and 2.12 from that at 145 cm⁻¹ (50% Sn and 50% Se). The lowest vibration that adds 0.1 or more is at 61 cm⁻¹ (73% Sn and 27% Se), and adds 0.26. The polar vibrations' mean frequency, weighted by what each adds and taken over inverse squares, is 118 cm⁻¹.", "Optical vibrations at Γ, without the longitudinal shift, run from 35 to 193 cm⁻¹, and number 21. The lowest one's kinetic energy is 69% Sn and 31% Se, and the highest one's 64% Se and 36% Sn. With the field that a long polar wave brings, the polar vibrations reach 191 cm⁻¹ at most, so the highest frequency is still the 193 of one that isn't polar."]}, "run_times": {"this_calculation": ["VASP, r²SCAN+rVV10 finite-field permittivity and Born charges with their ground state (8 atoms, 168 k-points): 1.9 h on 16 vCPUs (AMD EPYC).", "VASP, r²SCAN+rVV10 forces in one displaced cell for Γ phonons, 8 runs (8 atoms, 100 k-points): 2.5 to 4.2 min each on 16 vCPUs, summing to 27 min.", "Together these used 38 vCPU-hours."]}}